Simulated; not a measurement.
{"formula": "LiMoO2(AsO4)", "space_group": "Pna2_1", "property": "spin–orbit splittings at the band edges", "method": {"name": "r²SCAN with spin–orbit coupling", "program": "dft", "known_error": "In our tests on 11 semiconductors with no atom heavier than tellurium, r²SCAN's split-off energies were typically 5% under the measured ones (in Carrier and Wei, arXiv:cond-mat/0403409), while its gaps are usually too narrow, and its spin splittings have had only one test against measurement (Sakano et al., arXiv:1205.3005)."}, "notes": ["The bands, and so the gap, were made self-consistent with spin–orbit coupling, with no atom moved.", "Coordinates of k are in the reciprocal axes of the conventional cell.", "The remaining notes are on the crystal's structure and ground state.", "The gap in r²SCAN is typically 20 to 30% too narrow, by our tests."], "values": {"r²SCAN_gap_without_the_coupling_eV": 2.88, "r²SCAN_gap_with_the_coupling_eV": 2.88, "valence_top_at": "Γ", "conduction_bottom_at": "near k = (0, 0.42, 0)", "valence_spin_splitting_meV": 0, "valence_spin_splitting_coefficient_α_eV_Å": "under 0.05", "conduction_spin_splitting_meV": 3}, "structure": {"cell": {"a": 9.387, "b": 4.915, "c": 8.906}, "sites": [["Li", "4a", 0.1218, 0.1035, 0], ["Mo", "4a", 0.1617, 0.1093, 0.3539], ["As", "4a", 0.0512, 0.4006, 0.6729], ["O", "4a", 0.0044, 0.7942, 0.3164], ["O", "4a", 0.0145, 0.2383, 0.5075], ["O", "4a", 0.0229, 0.2895, 0.179], ["O", "4a", 0.2334, 0.4438, 0.6798], ["O", "4a", 0.2458, 0.9049, 0.8556], ["O", "4a", 0.2503, 0.9203, 0.4827]], "relaxed_in": "r²SCAN", "starting_structure": "a measured one from the Crystallography Open Database"}, "ground_state": {"method": "r²SCAN", "program": "dft", "energy_above_hull_meV_per_atom": 18, "magnetic_order": "none"}, "notes_on_the_results": {"notes": ["Without the coupling, neither edge is a threefold level that lies clear of the other bands, so no split-off energy is given.", "Spins at the valence edge: the band's two branches lie within 1 meV of each other. Near Γ they have no splitting that is linear in k, or one with a coefficient under 0.05 eV Å. The fit gives about 0.006, which is too small to be resolved here.", "Spins at the conduction edge: the band's two branches lie 3.4 meV apart. The edge lies 0.106 Å⁻¹ from the zone-boundary point k = (0, 0.5, 0), where time reversal makes them meet, and 25 meV lower than the band there. That is more than the splitting, so the edge has been moved by something else, and no linear coefficient describes it."]}, "run_times": {"this_property": ["r²SCAN+SOC single point with band energies (36 atoms, 24 k-points, with a search for the band edges over many further k-points): 2.6 min on 16 vCPUs (AMD EPYC)."]}}